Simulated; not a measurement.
{"fragment": "AlCl3", "formula": "AlCl3", "covered_by": "iPr-amd*, 2 in the cell, or 1.2 a nm²", "abbreviations": {"iPr-amd": "N,N'-diisopropylacetamidinate, C8H17N2"}, "face": "NiAl(110)", "about": "Part of a network of reactions for the thermal atomic layer deposition of NiAl on itself. The slab was cut from the crystal at rev-vdW-DF2's lattice (a = 2.881 Å), and is 6.2 Å thick, with its lowest 50% of atoms held and Al and Ni outermost. In rev-vdW-DF2 it had the lowest surface energy of 8 endings of 5 low-index faces that aren't polar, each in its smallest cell, at chemical potentials midway between those of the film's equilibria with its two neighbouring solids. In rev-vdW-DF2's tests of this slab with Cl, CO and an adatom, a finer k-mesh than the energies' moved an energy of adsorption by up to 0.02 eV (1.2%), a wider cell (where the site was the same) by 0.01 eV (1.1%), and more held layers by 0.04 eV (2.9%), where the percentages are of those energies' mean size.", "method": "Plane-wave PAW DFT in our DFT code. rev-vdW-DF2 made the structures and vibrations, from starts that learned potentials proposed, and r²SCAN+rVV10, optB88-vdW and RPBE are single points on those structures. optB88-vdW is close kin to rev-vdW-DF2, so their agreement shows little. RPBE has no dispersion, so it binds large fragments too weakly, to the slab and to each other. A star marks what is adsorbed. Energies are electronic, with no zero-point energy unless they say so. PET-MAD ran with D3 dispersion. The slab is Al56Ni56, with its lowest 56 atoms held, in a cell of 1.64 nm² by 25 Å, with a dipole correction. Its k-mesh is 2×2 shifted for structures and 3×3 for energies, which are extrapolated from a Gaussian smearing of 0.2 eV. Each energy had a search for lower electronic states. rev-vdW-DF2's also tested for a magnet, and the other methods have spin only where it found one. In a bond or a structure the slab's atoms are marked (s) and the layer's (l), and z is from the slab's highest atom under the layer alone. Atoms count as bonded within 1.22 times the sum of their covalent radii plus 0.1 Å, and hollows of different stacking aren't told apart. Wavenumbers are with the slab held still, so by the reduced mass the stretch of a bond to one of its atoms is too low, by up to about half where that atom is much the lighter. The layer is held still too, so the stretch of a heavy atom's bond to one of its light atoms can be several times too low. The layer's copies are spectators, and whatever the equation names is added to them. Every structure has that same count, which stay whole on the slab but are arranged anew, and its energy is taken against the layer alone, as its own search arranged it, which needn't be the lowest way. What is added can squeeze the spectators into the rest of a small cell, which can cost more than on a wide face at this coverage. Only a metal atom that is added, bare or in a complex, may bond to spectators, and not if one of its ligands is their like. Any other bond to one counts as another species, and so as another step. Whether such a layer would form, or last at a process's temperature, isn't tested here.", "the_layer_alone_in_rev-vdW-DF2": {"copies_by_their_bonds": {"N to 1 Al (×2)": 2}}, "known_errors": ["Against 9 binding energies of H, O and small molecules on Ru, Rh and Ir, derived from measurements, the mean absolute error was 0.33 eV (29% of the mean size) in rev-vdW-DF2, 0.49 (43%) in r²SCAN+rVV10, 0.33 (29%) in optB88-vdW and 0.29 (25%) in RPBE. In rev-vdW-DF2, all of them were too strong. RPBE's error is mostly that of NH₃ and two alkanes, which it binds too weakly or not at all. In rev-vdW-DF2, 7 differences between them of over 0.2 eV (0.61 on average) were 25% off, and 100% had the right sign. So rev-vdW-DF2 missed our pass mark (0.2 eV and 25%, with differences under 50% off and 85% right in sign). Trends between faces are barely tested. No measured case had a halogen, a precursor or a large ligand, or was on Mo or a compound.", "In all 26 whole reactions that were checked against tabulated enthalpies (of metal halides, carbonyls and RuO₄), all four methods put the way from the gaseous precursor to the film too far uphill, by a mean 1.6 to 1.9 eV a molecule (47% to 57% of the mean size). Their spread doesn't show this error, and how it's shared among the steps is unknown.", "That check is of clean faces. Among spectators only two values were checked, water's binding among O on Ru and CO's barrier to burning among O on Rh (with 0.44 of a layer, against the measured 0.5), and the mean absolute error was 0.18 eV (20% of the mean size) in rev-vdW-DF2, 0.33 (37%) in r²SCAN+rVV10, 0.18 (21%) in optB88-vdW and 0.27 (30%) in RPBE. These are too few for a pass.", "A lower arrangement may exist. A fragment that is no step's reactant has seldom had such a start.", "Of 161 random states and tops on covered faces, a search twice as long from another seed found one lower by over 0.1 eV for 29 (18%), by 1.12 eV at most, and only a higher one for 25. It found one for 1 of the 2 that had none.", "In 14 random cases with no spin in the narrower cells, VASP's r²SCAN+rVV10 gave the saddles' heights over their two ends within 0.008 eV of this program's on average (1.0% of their mean size), and 0.04 eV at worst."], "search": "The learned potential PET-MAD relaxed 56 starts, and then 32 changes to the lowest. The starts brought the free molecule down onto the layer or into a hole in it, or took its poses from the clean face, so a lower form may lie behind a barrier. Some were set aside, as one of the slab's atoms left its site (1 start). Another learned potential relaxed the lowest again. DFT relaxed 5 of the proposed structures.", "reaction": "AlCl3(g) → AlCl3*", "its_energy_eV": {"covered": {"rev-vdW-DF2": -1.6, "r²SCAN+rVV10": -1.89, "optB88-vdW": -1.61, "RPBE": 0.33, "range": "2.22 eV, 164% of their mean size (0.29 eV without RPBE)", "signs": "differ, but only by RPBE's"}, "clean": {"rev-vdW-DF2": -1.69, "r²SCAN+rVV10": -1.83, "optB88-vdW": -1.73, "RPBE": -0.78}}, "rise_from_the_clean_face_eV": {"rev-vdW-DF2": 0.09, "r²SCAN+rVV10": -0.07, "optB88-vdW": 0.12, "RPBE": 1.11, "range": "1.18 eV, 340% of their mean size (0.19 eV without RPBE)", "signs": "differ"}, "entrance": "PET-MAD pressed the molecule through the layer onto the slab and lifted it off in several ways, and DFT relaxed only the highest point of the lowest one or two, with the height of its centre held and springs that keep its bonds from stretching far, which can raise it. A point whose layer then moved by over 0.8 Å is passed over, so the easiest way in may be lower. It lay 7.1 Å from the slab, and at -0.19 eV against the free molecule in rev-vdW-DF2. So no clear barrier over the gas was seen, but the potential may hide one further in. The layer moved by up to 0.6 Å in that relaxation, so a point further in may lie higher.", "in_rev-vdW-DF2": {"bonded": "Al to 2 Al and 1 Ni; Cl to 1 Al (×2)", "bonded_on_the_clean_face": "Al to 2 Al and 1 Ni; Cl to 1 Al (×2)", "bonds_to_the_slab_Å": {"Al1–Ni(s)": [2.34], "Al1–Al(s)": [3.04, 3.08], "Cl2–Al(s)": [2.68], "Cl3–Al(s)": [2.6]}, "own_bonds_Å": {"Al1–Cl2": 2.26, "Al1–Cl3": 2.27, "Al1–Cl4": 2.17}, "bader_charge_e": -0.35, "bader_charges_e": {"Al1": 2.16, "Cl2": -0.84, "Cl3": -0.85, "Cl4": -0.82}, "work_function_eV": {"the_layer_alone": 3.48, "with_it": 3.98}, "wavenumbers_cm-1": "52 63 76 83 95 122 130 149 221 342 362 452", "to_the_nearest_spectators_Å": ["Cl2–H(l) 2.80", "Cl4–H(l) 3.04"], "structure_Å": "Al1 0.00 0.00 1.90; Cl2 0.07 2.17 2.54; Cl3 2.06 -0.76 2.48; Cl4 -1.34 -0.92 3.33; Al(s) -0.32 2.25 -0.11; Al(s) 2.07 -1.10 -0.10; Ni(s) -0.28 -0.22 -0.41; H(l) -2.72 2.09 2.85; H(l) -4.25 -1.41 2.58"}, "notes": ["Some of the clean face's values are from a cell of another width."], "run_times": ["a search for a fragment's layers with the learned potential PET-MAD (274 atoms): 4,321 s on 16 vCPUs (AMD EPYC).", "anneals by molecular dynamics, and relaxations with a learned potential, and not DFT (166 atoms): 145 s on one shared H100.", "relaxations with a learned potential, and not DFT, 2 runs (166 to 170 atoms): 2 to 3 s each on one shared H100.", "rev-vdW-DF2 relaxation of a slab in our DFT code, 9 runs (166 to 170 atoms): 204 to 1,444 s each on 16 vCPUs (AMD EPYC, Intel Xeon).", "rev-vdW-DF2 single point on a slab in our DFT code, with a search for lower electronic states, 6 runs (166 to 170 atoms): 44 to 1,467 s each on 16 vCPUs (AMD EPYC, Intel Xeon).", "a search for a fragment's poses with the learned potential PET-MAD (116 atoms): 1,309 s on 16 vCPUs (Intel Xeon).", "a search for a fragment's poses among spectators with the learned potential PET-MAD (170 atoms): 2,045 s on 16 vCPUs (Intel Xeon).", "r²SCAN+rVV10 single point on a slab in our DFT code, with a search for lower electronic states, 4 runs (166 to 170 atoms): 291 to 501 s each on 16 vCPUs (AMD EPYC, Intel Xeon).", "optB88-vdW single point on a slab in our DFT code, with a search for lower electronic states, 4 runs (166 to 170 atoms): 57 to 169 s each on 16 vCPUs (AMD EPYC, Intel Xeon).", "RPBE single point on a slab in our DFT code, with a search for lower electronic states, 4 runs (166 to 170 atoms): 63 to 380 s each on 16 vCPUs (AMD EPYC, Intel Xeon).", "rev-vdW-DF2 force constants of an adsorbate by finite differences in our DFT code (170 atoms): 1,334 s on 16 vCPUs (Intel Xeon).", "rev-vdW-DF2 relaxation with a molecule's height held in our DFT code, with the learned potential PET-MAD choosing the steps, 2 runs (170 atoms): 341 to 507 s each on 16 vCPUs (Intel Xeon)."]}